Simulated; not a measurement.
{"formula": "CsAgLaBr5", "space_group": "C2/c", "property": "Bader charges", "method": {"name": "r²SCAN+rVV10, with Bader's analysis of the density", "program": "our DFT code", "known_error": "In our tests on over 100 crystals, our DFT code's and VASP's mean charges of an element differed by 0.01 e in the median, and by about 0.3 e at most, in perchlorates, where our DFT code's match a calculation with all the electrons."}, "notes": ["A Bader charge is not an oxidation state: in a salt it's usually smaller, and in an alloy it also counts how the atoms share the space.", "Our own script averages the atoms' charges, and gives any maximum of the density on a bond between two like atoms of a non-metal or metalloid to those atoms.", "The remaining notes are on the crystal's structure and ground state.", "r²SCAN+rVV10 puts Cu's and Ag's filled d levels too high, so such a compound's gap is typically 1 to 2 eV too narrow, and can close."], "values": {"mean_charges_e": {"Cs": 0.86, "Ag": 0.51, "La": 2.02, "Br": -0.68}, "mean_basin_volumes_Å3": {"Cs": 39.8, "Ag": 25.3, "La": 21.8, "Br": 42.5}}, "structure": {"cell": {"a": 9.297, "b": 12.946, "c": 10.72, "beta": 108.12}, "sites": [["Cs", "4e", 0, 0.3637, 0.25], ["Ag", "4e", 0, 0.6765, 0.25], ["La", "4a", 0, 0, 0], ["Br", "4e", 0, 0.0905, 0.25], ["Br", "8f", 0.1171, 0.2031, 0.6019], ["Br", "8f", 0.1882, 0.4262, 0.958]], "relaxed_in": "r²SCAN+rVV10", "starting_structure": "a calculated one from the Alexandria database"}, "ground_state": {"method": "r²SCAN+rVV10", "program": "our DFT code", "energy_above_hull_meV_per_atom": 86, "magnetic_order": "none"}, "notes_on_the_results": {"notes": ["The basins leave out 2% of the cell, where the density is under 0.001 electrons per bohr³."]}, "run_times": {"this_property": ["Our DFT code, r²SCAN+rVV10 single point with Bader charges (16 atoms, 63 k-points): 33 s on 16 vCPUs (Intel Xeon)."]}}